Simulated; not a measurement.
{"formula": "Ti4NbBi4", "space_group": "I4/m", "property": "Bader charges", "method": {"name": "r²SCAN, with Bader's analysis of the density", "program": "our DFT code", "known_error": "In our tests on over 100 crystals, our DFT code's and VASP's mean charges of an element differed by 0.01 e in the median, and by about 0.3 e at most, in perchlorates, where our DFT code's match a calculation with all the electrons."}, "notes": ["A Bader charge is not an oxidation state: in a salt it's usually smaller, and in an alloy it also counts how the atoms share the space.", "Our own script averages the atoms' charges, and gives any maximum of the density on a bond between two like atoms of a non-metal or metalloid to those atoms.", "Electrons between the atoms, as in an electride, count as an atom's unless the density has a maximum there.", "The values leave out spin–orbit coupling."], "caution": "The crystal's structure or ground state is in some doubt; see the notes after the results.", "values": {"mean_charges_e": {"Ti": 1.09, "Nb": -0.21, "Bi": -1.04}, "mean_basin_volumes_Å3": {"Ti": 12.8, "Nb": 20.8, "Bi": 34.6}}, "structure": {"cell": {"a": 10.678, "c": 3.69}, "sites": [["Ti", "8h", 0.3189, 0.3899, 0], ["Nb", "2a", 0, 0, 0], ["Bi", "8h", 0.0668, 0.2856, 0]], "relaxed_in": "r²SCAN", "starting_structure": "a calculated one, made by putting other elements into a structure from the Materials Project or the Crystallography Open Database and relaxing it with the learned potential PET-OMat"}, "ground_state": {"method": "r²SCAN", "program": "our DFT code", "energy_above_hull_meV_per_atom": 0, "magnetic_order": "ferromagnetic", "kind_of_order_is_decided_in_this_method": false}, "notes_on_the_results": {"notes": ["The remaining notes are on the crystal's structure and ground state.", "The magnetic order is undecided, since the lowest states are too close to rank with confidence. DFT often gives a metal weak moments that the real one lacks, so this one's may not be real."]}, "run_times": {"this_property": ["Our DFT code, r²SCAN single point with Bader charges (9 atoms, 648 k-points, spin-polarised): 40 s on 16 vCPUs (AMD EPYC)."]}}